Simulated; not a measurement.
{"material": "amorphous Si₆₀Y₂₉Al₁₁ oxide", "family": "silicate glasses and oxynitrides", "design": {"base": "Si", "second": "Al", "second_percent": 11, "third": "Y", "third_percent": 29, "fourth": null, "fourth_percent": 0, "nitrogen": 0}, "nominal_atomic_percent": {"Al": 3.93, "O": 64.29, "Si": 21.43, "Y": 10.36}, "method": "The learned potential PET-MAD-S 1.6 cooled 6 melts of about 98 atoms (starting temperature 3800 to 4200 K) at 84 to 91 K/ps, with its pressure corrected to DFT's, to 45% of their starting temperature, and then to 300 K in a few ps. r²SCAN+rVV10 then relaxed each glass's atoms and volume at 0 K. Springs kept the hot anions from pairing. So fast a quench leaves more disorder than a real glass has, and the composition may really crystallise or unmix. VASP then calculated the cells in r²SCAN+rVV10 at one k-point, without spin. A cell counts as relaxed if no force is over 0.15 eV/Å. A learned potential proposes how the ions follow a strain or a field, and directions in which it slides are pinned. That can leave one cell's modulus a fifth too high. The moduli are Voigt's averages, an upper bound. Neighbours are counted within 1.32 times the cation's usual distance to its three nearest anions, and their means are over the cations. The mean bond length averages each kind of bond's median. The formation energy is from the elements' crystals and molecules, whose runs had their own cutoff and k-meshes, with no correction. The electrons' responses are plain r²SCAN's. The spectrum is of independent electrons on a finer mesh, with the empty bands raised by HSE06's shift. Tauc's line is fitted where α is 30,000 to 200,000 per cm, and no gap is given where it ends well below the cells' lowest transitions. The index is at 633 nm, from ε∞ in a finite field, with that spectrum's dispersion.", "check_against_measurements": {"summary": "Against measurements on dense films and bulk glasses of oxides and oxynitrides, this method's mean error, and its root-mean-square error in a change, were: density 1% low and 5% (45 cases); Young's modulus 18% low and 21% (29 cases); index 1% high and 3% (34 cases); dielectric constant κ 3% low and 37% (76 cases); Tauc gap 13% low and 23% (31 cases, and 1 with no value). Over amorphous materials of all sorts, they were 1% high and 2% for 50 bond lengths, and 1% high and 13% for 53 coordination numbers. No formation energy or thermal conductivity was compared.", "properties": {"density": {"bar": "met", "least_change_taken_as_resolved": "12%"}, "Young's modulus": {"bar": "missed, with an error in a change of 21% (23% among films), against a bar of 11% and 64% for predicting no change", "least_change_taken_as_resolved": "26%"}, "refractive index": {"bar": "missed, with an error in a change of 4.1% among films, against a bar of 3.5% and 19% for predicting no change", "least_change_taken_as_resolved": "7%"}, "dielectric constant κ": {"bar": "missed, with an error in a change of 37% (45% among films), against a bar of 15% and 90% for predicting no change", "least_change_taken_as_resolved": "57%"}, "Tauc gap": {"bar": "missed, with an error in a change of 23%, against a bar of 9% and 39% for predicting no change", "least_change_taken_as_resolved": "26%"}, "mean bond length": {"bar": "missed, with an error in a change of 2.7% among films, against a bar of 2% and 22% for predicting no change", "least_change_taken_as_resolved": "4%"}, "mean coordination number": {"bar": "missed, with an error in a change of 13% (15% among films), against a bar of 10% and 69% for predicting no change", "least_change_taken_as_resolved": "17%"}}}, "density_g_per_cm3": {"mean": 3.371, "standard_error": 0.031, "cells": 6}, "youngs_modulus_gpa": {"mean": 83.176, "standard_error": 3.245, "cells": 5}, "refractive_index": {"mean": 1.676, "standard_error": 0.006, "cells": 4}, "static_dielectric_constant": {"mean": 9.228, "standard_error": 0.271, "cells": 4}, "tauc_gap_ev": {"mean": 6.415, "standard_error": 0.058, "cells": 4}, "mean_coordination": {"mean": 4.777, "standard_error": 0.024, "cells": 6}, "mean_bond_length_angstrom": {"mean": 1.923, "standard_error": 0.007, "cells": 6}, "formation_energy_ev_per_atom": {"mean": -3.25, "standard_error": 0.003, "cells": 6}, "reuss_lower_bound_on_youngs_modulus_gpa": 70.308, "neighbours": {"Al": {"O": {"number": 4.391, "median_distance_angstrom": 1.772}}, "O": {"Al": {"number": 0.266, "median_distance_angstrom": 1.772}, "Si": {"number": 1.337, "median_distance_angstrom": 1.628}, "Y": {"number": 1.05, "median_distance_angstrom": 2.338}}, "Si": {"O": {"number": 4.0, "median_distance_angstrom": 1.628}}, "Y": {"O": {"number": 6.541, "median_distance_angstrom": 2.338}}}, "spectrum": {"note": "Near and below the gap it includes the defect states that so fast a quench leaves.", "photon_energy_ev": [5.4, 5.9, 6.4, 6.9, 7.4, 7.9, 8.4, 8.9, 9.4], "epsilon_2": [0.0, 0.004, 0.025, 0.11, 0.374, 0.782, 1.346, 1.935, 2.24]}, "notes_on_the_results": {"remarks": ["Cell 4 gave no elastic constants. They came out unstable, which this method's noise can cause.", "HSE06's highest filled and lowest empty levels at Γ, which may be a defect's, lie 5.74, 6.04, 5.49, 6.10 eV apart in the cells. It puts the six levels on each side of the gap 1.19 eV further apart, on average, than r²SCAN does.", "Tauc's line is fitted to the cells' mean r²SCAN spectrum of independent electrons, raised by that much, where α is 30,000 to 200,000 cm⁻¹. α first reaches 10,000 cm⁻¹ at 6.65 eV and 100,000 cm⁻¹ at 7.65 eV.", "The cells' own indices are 1.660, 1.683, 1.685, 1.677, and those cells' mean density is 3.403 g/cm³."]}, "run_times": ["melt and quench on the learned potential PET-MAD-S 1.6 (with VASP's single points, to correct its pressure), 6 runs (98 to 101 atoms): 3,099 to 5,211 s each on 4 vCPUs (AMD EPYC).", "r²SCAN+rVV10 relaxation in VASP, 6 runs (98 to 101 atoms): 195 to 1,342 s each on 16 vCPUs (AMD EPYC, Intel Xeon).", "r²SCAN response to a field in VASP, 4 runs (98 atoms): 583 to 1,963 s each on 16 vCPUs (AMD EPYC).", "r²SCAN+rVV10 force constants in VASP, 4 runs (98 atoms): 393 to 601 s each on 16 vCPUs (AMD EPYC, Intel Xeon).", "r²SCAN+rVV10 elastic constants in VASP, 5 runs (98 to 101 atoms): 497 to 1,407 s each on 16 vCPUs (AMD EPYC, Intel Xeon).", "HSE06 levels in VASP, 4 runs (98 atoms): 115 to 261 s each on 16 vCPUs (AMD EPYC, Intel Xeon).", "r²SCAN optical spectrum in VASP, 4 runs (98 atoms): 328 to 771 s each on 16 vCPUs (AMD EPYC, Intel Xeon).", "r²SCAN+rVV10 elastic constants in VASP, with no result: 593 s on 16 vCPUs (AMD EPYC)."]}